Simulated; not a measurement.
{"formula": "Cs3La2NpS6", "space_group": "C2/m", "property": "refractive index and optical absorption", "method": {"name": "r²SCAN+rVV10 by independent particles, moved to HSE06's gap, without excitons, local fields, phonons or spin–orbit coupling", "program": "dft", "known_error": "We have no test on magnets, and in our tests on 54 other crystals with direct gaps over 1.2 eV, it missed the refractive index measured below the gap by 3% on average."}, "notes": ["Spin–orbit coupling, which is left out, splits a partly filled f shell, and may change the gap and this spectrum markedly.", "The onsets share the error of HSE06's gap. We have no test on such magnets, and in our tests on four magnetic dioxides of actinides HSE06 missed the measured gap by 0.3 eV on average.", "The remaining notes are on the crystal's structure and ground state.", "A partly filled 5f shell has several states in r²SCAN, and a calculation can end in one that is up to 0.1 eV per atom above the lowest, with another gap and another ranking of the magnetic orders.", "The ground state's moments on neptunium are the spins alone, without the orbital moments that spin–orbit coupling brings. The real moments on neptunium, and their order, may be quite different, or they may vanish.", "r²SCAN puts the filled 5f levels of neptunium too high and the empty ones too low, so the real gap may be much wider than r²SCAN's.", "With spin–orbit coupling a gap in r²SCAN+rVV10 is usually too narrow, so it needn't be nearer the real one than the gap without.", "r²SCAN+rVV10 can choose the wrong magnetic order, or give one to a crystal that really has none."], "caution": "Some of these results are doubtful; see the notes after them.", "values": {"refractive_index_at_long_wavelengths": 2.19, "electronic_permittivity": 4.79, "refractive_index_at_589_nm": 2.44, "refractive_index_at_589_nm_by_polarisation": {"perpendicular to the ab plane": 2.19, "at 36° from a": 2.56, "at 36° from b": 2.57}, "birefringence_at_long_wavelengths": 0.151, "birefringence_at_589_nm": 0.389, "abbe_number": null, "onset_of_direct_absorption_at_1_per_μm_eV": 2.03, "onset_above_band_gap_eV": 0.08, "onset_of_direct_absorption_at_10_per_μm_eV": 3.98, "direct_absorption_at_589_nm_per_μm": 2.4, "efficiency_of_an_ideal_solar_cell_0.5_μm_thick_by_direct_absorption_percent": 21.1}, "structure": {"cell": {"a": 7.393, "b": 12.809, "c": 8.403, "beta": 107.02}, "sites": [["Cs", "2a", 0, 0, 0], ["Cs", "4g", 0, 0.3321, 0], ["La", "4h", 0, 0.1661, 0.5], ["Np", "2d", 0, 0.5, 0.5], ["S", "4i", 0.236, 0, 0.689], ["S", "8j", 0.2265, 0.3366, 0.688]], "relaxed_in": "r²SCAN+rVV10", "starting_structure": "a calculated one from the Alexandria database"}, "ground_state": {"method": "r²SCAN+rVV10", "program": "dft", "energy_above_hull_meV_per_atom": 2, "magnetic_order": "antiferromagnetic", "kind_of_order_is_decided_in_this_method": false}, "notes_on_the_results": {"notes": ["Every transition is moved up by 0.86 eV, which makes the least direct gap 1.98 eV, as in HSE06. The band gap in HSE06 is 1.95 eV, and without phonons nothing is absorbed between the two.", "The transition across r²SCAN+rVV10's least direct gap is weak: its Kane energy 2|p|²/m is 0.11 eV, as a mean over polarisations. The first transition at that point whose mean Kane energy is 1 eV or more lies 1.89 eV higher.", "Some polarisation reaches 1 per μm at 2.01 eV, and at 2.46 eV all of them do, a spread of 0.46 eV. The first polarisation lies at 28° from a and the last perpendicular to the ab plane, 89° apart.", "Up to 9 eV, the mean ε₂, smoothed by 0.1 eV, has peaks of 1.3 at 2.7 eV, 5.5 at 5.5 eV and 7.9 at 8.1 eV.", "Light of 589 nm lies above the direct gap, so the index there is the real part of a complex one, which we haven't tested and which can change fast with the wavelength. The mean index rises by 0.0144 from 656 to 486 nm, for an Abbe number of 99.9, which doesn't count, since the crystal absorbs at or near those wavelengths.", "Sunlight (AM1.5G) offers 15.7 mA/cm² above the band gap of 1.95 eV, of which a film 500 nm thick on a mirror, with no reflection at its front, absorbs 13.9. With only the radiative loss of a perfect absorber with that gap, a film's efficiency would be 21.1%.", "In a magnet one shift for all transitions is crude, and those within an ion's own shell, which colour many such crystals, are missing. With Np, spin–orbit coupling could lower the edge by anything from almost nothing to about 1.2 eV, and no value from this spectrum is corrected for that. If p, d or f levels of Np form a band edge, spin–orbit coupling mixes them, which can brighten a weak or forbidden transition, though not one that parity forbids, and can shrink the spread between polarisations. r²SCAN+rVV10 misplaces the f levels of La and Np, so the transitions from or to them are unreliable.", "The remaining notes are on the crystal's structure and ground state.", "The magnetic order is undecided, since the orders that were compared may have ended in different structures or states."]}, "run_times": {"this_property": ["HSE06 single point with band energies, 2 runs (24 atoms, 12 k-points, bands at 7 k-points, spin-polarised): 2.0 to 3.3 h each on 32 vCPUs (Intel Xeon).", "PBEsol+U single point, 2 runs (24 atoms, 4 k-points, spin-polarised): 52 s to 2.1 min each on 4 vCPUs (Intel Xeon).", "PBEsol+U single point (24 atoms, 4 k-points, spin-polarised): 2.4 min on 16 vCPUs (Intel Xeon).", "PBEsol+U search for the lowest filling of the orbitals (24 atoms, 4 k-points, spin-polarised, light settings): 4.0 min on 4 vCPUs (Intel Xeon).", "r²SCAN+rVV10 single point with independent-particle optics, with its SCF unconverged, 4 runs (24 atoms, 64 k-points, spin-polarised): from 3.6 min (1 k-point for the optics, 111 empty bands) to 15 min (204 empty bands) on 16 vCPUs, summing to 44 min.", "r²SCAN+rVV10 single point with independent-particle optics, 2 runs (24 atoms, 64 k-points, spin-polarised): 23 min (1 k-point for the optics, 111 empty bands) and 65 min (204 empty bands, k·p interpolation between the k-points) on 32 vCPUs (Intel Xeon).", "Together these used 230 vCPU-hours."]}}